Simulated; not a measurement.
{"formula": "MgIrF6", "space_group": "R-3", "property": "surface energy and band edges", "of": {"face": "(0 0 0 1)", "termination": "half a plane of Mg, with 3 F at 1.14 Å beneath it as cut"}, "method": {"name": "r²SCAN on a slab, with HSE06 for the band edges that are marked so", "program": "dft", "known_error": "Magnets with a gap are untested, and on ten faces of other crystals ionisation energies were on average 0.8 eV too low in r²SCAN and 0.4 eV off in HSE06, and up to 1.7 and 1.1 too low."}, "notes": ["The slab was started in the crystal's magnetic order, and no other was tried at the face.", "The band edges are the crystal's own, and leave out the face's states in the gap.", "The moments are sizes, for each element's outermost atoms, however deep those lie. Each is within a sphere whose radius is about 0.4 of its atom's shortest bond, so a change in that bond at the face changes the value by that alone.", "The cut leaves half of one plane on each side, and a face that ends in a whole plane can have very different values.", "The cut breaks 13.7 Mg–F (1.98 Å) bonds per nm², for the two new faces together.", "The slab's atoms weren't shaken in DFT, so any distortion that orders the orbitals at the face may have been missed. In our tests with a U on six faces whose ions have a choice of orbitals, shaking lowered two surface energies, by 12 and 23%.", "The slab is bare and stoichiometric. A learned potential (PET-OMat) chose its cut and starting positions, from which r²SCAN relaxed it, with its middle held. A reconstruction may have been missed.", "The remaining notes are on the crystal's structure and ground state.", "With spin–orbit coupling a gap in r²SCAN is usually too narrow, so it needn't be nearer the real one than the gap without.", "The magnetic orders were compared without spin–orbit coupling, which is strong on Ir, and can change which is lowest.", "r²SCAN can choose the wrong magnetic order, or give one to a crystal that really has none."], "caution": "Some of these results are doubtful; see the notes after them.", "structure": {"cell": {"a": 5.025, "c": 13.673}, "sites": [["Mg", "3a", 0, 0, 0], ["Ir", "3b", 0, 0, 0.5], ["F", "18f", 0.0059, 0.3696, 0.2498]], "relaxed_in": "r²SCAN", "starting_structure": "a calculated one, made by putting other elements into a structure from the Materials Project or the Crystallography Open Database and relaxing it with the learned potential PET-OMat", "slab": {"atoms": 80, "thickness_A": 22.8, "surface_cell": {"a": 5.03, "b": 8.7, "gamma": 90.0}}}, "values": {"surface_energy_J_per_m2": 0.61, "ionisation_energy_eV": 7.99, "electron_affinity_eV": 7.51, "ionisation_energy_hse06_eV": 10.09, "electron_affinity_hse06_eV": 7.98, "gap_at_face_eV": 0.24, "filled_surface_states_above_valence_top_eV": 0.24, "tensile_surface_stress_averaged_over_directions_N_per_m": -0.8, "outer_atoms_move_out_from_slab_middle_A": {"Mg": -2.12}, "moment_within_spheres_of_topmost_atoms_μB": {"Ir": 0.47}, "their_moment_within_spheres_in_the_crystal_μB": {"Ir": 0.52}}, "ground_state": {"method": "r²SCAN", "program": "dft", "energy_above_hull_meV_per_atom": 0, "magnetic_order": "ferromagnetic", "kind_of_order_is_decided_in_this_method": false}, "notes_on_the_results": {"notes": ["Those differ slightly, which adds to the error of any difference between the runs, and can by itself fail a check.", "Relaxing forms new Mg–F bonds of 2.05 Å in place of severed ones.", "It moves Mg atoms by up to 2.1 Å, so the values are of a face that has rearranged, and may no longer end as it was cut.", "HSE06 changes the step in potential across the face by 1.0 eV, far more than usual, so its band edges are less sure.", "The values leave out spin–orbit coupling, which takes the crystal's gap from 0.48 to 0.37 eV, and can move both band edges.", "Another cut of this face, which the learned potential puts about as low or lower, wasn't calculated to the end or failed a check.", "The remaining notes are on the crystal's structure and ground state.", "The magnetic order is undecided, since the lowest states are too close to rank with confidence.", "The gap depends on the order: in r²SCAN and on the same k-points, another state, with opposed spins and no net moment, has a gap that is 0.06 eV wider.", "Without a U, the gap in r²SCAN of a compound with moments on an open d shell can be several times too narrow.", "Spin–orbit coupling takes the ground state's largest spin moment from 0.52 to 0.31 μB."]}, "run_times": {"this_property": ["The learned potential PET-OMat, first guess at the structure, which DFT may not use (8 atoms): 12 s on 4 vCPUs (AMD EPYC).", "The learned potential PET-OMat, screening and relaxations of candidate slabs, 3 runs (at most 96 atoms): from 96 s (1 face) to 11 min (14 faces) on 16 vCPUs (AMD EPYC), summing to 14 min.", "r²SCAN relaxation in a fixed cell, 12 runs (spin-polarised, cell with vacuum): from 37 s (24 atoms, 64 k-points, 4 steps) to 5.2 min (80 atoms, 40 k-points, 4 steps) on 16 vCPUs, summing to 25 min.", "r²SCAN single point, 20 runs (spin-polarised): from 20 s (16 atoms, 216 k-points) to 6.9 min (80 atoms, 77 k-points, cell with vacuum) on 16 vCPUs (AMD EPYC), summing to 39 min.", "r²SCAN single point, 3 runs (spin-polarised): from 22 s (8 atoms, 288 k-points) to 31 s (24 atoms, 16 k-points, cell with vacuum) on 4 vCPUs (AMD EPYC), summing to 79 s.", "r²SCAN single point with band energies, 3 runs (spin-polarised, cell with vacuum): from 3.5 min (40 atoms, 110 k-points, bands at 38 k-points) to 7.7 min (80 atoms, 77 k-points, bands at 29 k-points) on 16 vCPUs (AMD EPYC), summing to 15 min.", "r²SCAN single point with band energies, 2 runs (8 atoms, bands at 1 k-point, spin-polarised): 6 s (4×4×4 k-mesh) and 10 s (6×6×6 k-mesh) on 4 vCPUs (AMD EPYC).", "HSE06 single point with band energies (8 atoms, 4×4×4 k-mesh, bands at 2 k-points, spin-polarised): 20 s on 16 vCPUs (AMD EPYC).", "HSE06 single point, 4 runs (spin-polarised, cell with vacuum): from 3.0 min (24 atoms, 16 k-points) to 9.7 min (48 atoms, 12 k-points) on 16 vCPUs (AMD EPYC), summing to 20 min.", "r²SCAN single point (40 atoms, 36 k-points, spin-polarised, cell with vacuum): 10 min on 16 vCPUs (AMD EPYC).", "r²SCAN relaxation in a fixed cell (24 atoms, 25 k-points, spin-polarised, cell with vacuum, 6 steps): 4.8 min on 16 vCPUs (AMD EPYC).", "Together these used 35 vCPU-hours.", "These runs were for 5 cuts of its faces together."]}}